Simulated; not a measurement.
{"formula": "Ag25Bi3O18", "space_group": "P-3", "property": "relaxed structure and formation energy", "method": {"name": "r²SCAN", "program": "dft", "known_error": "On oxides and halides in our tests, it missed measured formation enthalpies by 0.07 eV per atom and volumes by 1% on average. Its competing phases and elements may have used any of our builds. Put on one zero, their energies agreed within 0.13 meV per atom in nine of ten, but about one magnetic run in fifty ended in another state."}, "notes": ["A learned potential took the relaxation's first steps, and DFT finished it. No distortion of lower symmetry was looked for, except any that an order of spins or orbitals brings, so the crystal may be unstable against one.", "The values with spin–orbit coupling rest on a further run, with no atom moved. All the others leave it out. In our tests on four compounds of Pb, formation energies lay 0.12 eV per atom below measured enthalpies on average without the coupling, and 0.03 below with it.", "The hull is built from a list of measured and predicted phases of these elements, in the same method. Most of those were relaxed by a learned potential and then loosely by DFT, which in a few left the potential's cell as it was.", "In our tests the cohesive energies of 22 transition metals missed by 0.4 eV per atom on average, and a compound carries its elements' errors in proportion.", "Without spin–orbit coupling, which lowers free atoms of Tl, Pb, Bi and Po, the cohesive energy is too high.", "A label such as Ag1 counts that element's sites, in the structure's order.", "The formation energy is relative to fcc Ag, rhombohedral Bi and O₂ molecules.", "Our list of phases has no other structure of this formula, so none was compared.", "r²SCAN puts Cu's and Ag's filled d levels too high, so such a compound's gap is typically 0.8 to 1.5 eV too narrow, and can close."], "caution": "Some of these results are doubtful; see the notes after them.", "values": {"formation_energy_eV_per_atom": -0.352, "energy_above_hull_meV_per_atom": 0, "cohesive_energy_eV_per_atom": 3.17, "band_gap_eV": 0.39, "gap_is_direct": false, "least_direct_gap_eV": 0.43, "density_g_per_cm3": 8.21, "volume_Å3_per_atom": 15.87, "magnetic_order": "none", "formation_energy_with_spin_orbit_eV_per_atom": -0.319, "band_gap_with_spin_orbit_eV": 0.38, "least_direct_gap_with_spin_orbit_eV": 0.43, "dimensions_of_bonding": 3, "is_polar": false, "nearest_neighbours_Å": {"Ag–O": 2.08, "Bi–O": 2.15}, "neighbours": {"Ag1": "6 O at 2.54 Å, 2 Bi at 3.14 Å and 6 Ag at 3.15 Å", "Ag2": "2 O at 2.08 Å (180° apart) and 4 Ag (2 at 2.97 and 2 at 3.14 Å)", "Ag3": "2 O at 2.10 Å (180° apart) and 6 Ag (2 at 2.78, 2 at 3.14 and 2 at 3.21 Å)", "Ag4 and Ag6": "2 O at 2.10 to 2.13 Å (170 to 176° apart) and 6 Ag at 2.80 to 3.26 Å", "Ag5": "4 O (2 at 2.14 to 2.18 and 2 at 2.97 to 3.16 Å, the nearest two 168° apart) and 7 Ag at 2.78 to 3.37 Å [1 more O at 3.45 Å]", "Bi1": "6 O at 2.15 Å and 2 Ag at 3.14 Å [BiO₆ octahedron]", "Bi2": "6 O (3 at 2.23 and 3 at 2.47 Å)", "O1": "4 Ag (2 at 2.13 to 2.14, 1 at 2.54 and 1 at 2.97 Å) and 1 Bi at 2.15 Å", "O2": "3 Ag (1 at 2.08, 1 at 2.10 and 1 at 2.12 Å) and 1 Bi at 2.47 Å", "O3": "3 Ag (1 at 2.10, 1 at 2.12 and 1 at 2.18 Å) and 1 Bi at 2.23 Å"}, "lowest_mixture_of_other_formulas": [{"formula": "Ag5BiO4", "space_group": "P2_1/c", "share_of_atoms": 0.652, "formation_energy_eV_per_atom": -0.448, "structure_is_from": "the Materials Project"}, {"formula": "Ag2O", "space_group": "Pn-3m", "share_of_atoms": 0.261, "formation_energy_eV_per_atom": -0.148, "structure_is_from": "the Materials Project"}, {"formula": "AgO", "space_group": "P2_1/c", "share_of_atoms": 0.087, "formation_energy_eV_per_atom": -0.156, "structure_is_from": "the Materials Project"}], "energy_above_that_mixture_meV_per_atom": -7}, "measured": ["Measured at an unlisted temperature: a = 11.589 Å and c = 6.239 Å (Angewandte Chemie (German Edition) 103, 841, 1991; COD 1509758). The relaxed volume is 0.6% larger. In the measured cell, the relaxed fractional coordinates put every atom within 0.11 Å of its measured place.", "Measured: volume 15.77 Å³/atom (diffraction)."], "structure": {"cell": {"a": 11.59, "c": 6.276}, "sites": [["Ag", "1a", 0, 0, 0], ["Ag", "3e", 0.5, 0, 0], ["Ag", "3f", 0.5, 0, 0.5], ["Ag", "6g", 0.0186, 0.2676, 0.1551], ["Ag", "6g", 0.0501, 0.7439, 0.3382], ["Ag", "6g", 0.234, 0.4831, 0.7465], ["Bi", "1b", 0, 0, 0.5], ["Bi", "2d", "1/3", "2/3", 0.2315], ["O", "6g", 0.0756, 0.1715, 0.7032], ["O", "6g", 0.1564, 0.4646, 0.0556], ["O", "6g", 0.1835, 0.6742, 0.4451]], "relaxed_in": "r²SCAN", "before_relaxation": {"source": "a measured one from the Crystallography Open Database", "space_group": "P-3", "cell": {"a": 11.589, "c": 6.239}, "sites": [["Ag", "1a", 0, 0, 0], ["Ag", "3e", 0.5, 0, 0], ["Ag", "3f", 0.5, 0, 0.5], ["Ag", "6g", 0.0117, 0.2608, 0.1497], ["Ag", "6g", 0.0595, 0.7494, 0.3444], ["Ag", "6g", 0.2305, 0.4834, 0.753], ["Bi", "1b", 0, 0, 0.5], ["Bi", "2d", "1/3", "2/3", 0.2393], ["O", "6g", 0.0705, 0.1712, 0.6999], ["O", "6g", 0.1526, 0.4601, 0.0648], ["O", "6g", 0.1859, 0.6726, 0.4559]]}}, "notes_on_the_results": {"notes": ["With a gap as narrow as this crystal's, r²SCAN can put the wrong valley lowest, as it does in Ge.", "Through its 2 to 6 O, each Ag shares faces with 0 to 2 Bi, edges with 0 to 2 Bi, and corners with 4 to 18 Ag (Ag–O–Ag 60 to 149°) and 0 to 2 Bi. Through its 6 O, Bi1 shares faces with 2 Ag, edges with 6 Ag, and corners with 6 Ag. Through its 6 O, Bi2 shares edges with 3 Ag, and corners with 15 Ag.", "The relaxed crystal is itself among the listed phases, one from the Materials Project, and the Materials Project or the COD lists a sample in its space group.", "No moments survive from a start with parallel spins.", "The band gap is indirect, from Γ to K. The least direct gap lies at K.", "Spin–orbit coupling changes the gap by at most a third, and on average narrows the direct gaps by under a third of the least one, so the bands are taken not to be inverted by it. Its band edges weren't searched for again with spin–orbit coupling, so its gap with that may be too wide."]}, "run_times": {"relaxation_and_ground_state": ["The learned potential PET-MAD, first guess at the structure, which DFT may not use (46 atoms): 35 s on 4 vCPUs (AMD EPYC).", "r²SCAN single point, 5 runs (46 atoms): from 34 s (24 k-points, light settings) to 2.1 min (16 k-points, spin-polarised) on 4 vCPUs (Intel Xeon), summing to 5.2 min.", "r²SCAN relaxation (46 atoms, 36 k-points, 6 steps): 4 s on one H100 GPU.", "r²SCAN single point with band energies (46 atoms, 36 k-points, bands at 39 k-points): 1.9 min on 4 vCPUs (Intel Xeon 6975P-C).", "r²SCAN single point with band energies (46 atoms, 36 k-points, bands at 41 k-points): 4 s on one H100 GPU.", "r²SCAN+SOC single point with band energies (46 atoms, 24 k-points, bands at 11 k-points): 1.7 min on 16 vCPUs (AMD EPYC).", "Together these used 58 vCPU-minutes and 8 s of an H100."]}}